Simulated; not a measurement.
{"formula": "Ti2GaC", "space_group": "P6_3/mmc", "property": "barrier to an atom's migration", "of": {"atom": "Ti", "mechanism": "interstitial", "path": "the easiest"}, "method": {"name": "a search for hops in the learned potential PET-MAD, which gave no path to be calculated in r²SCAN", "program": "UPET 0.3.1 and ASE 3.30", "known_error": "For self-interstitials in our tests, plain r²SCAN was within 0.06 eV of the measured barrier in four pure metals, and 0.8 eV above it in platinum."}, "notes": ["The search ran in the learned potential PET-MAD, in a supercell of 72 atoms that repeats every 9.2 Å, with the crystal's lattice held. The interstitial and its saddles were then relaxed again in a cell of 288 atoms (16.2 Å), whose energies are given.", "Within one search, any second potential only recalculates the energies, with no atom moved, and its figures aren't given here."], "structure": {"cell": {"a": 3.068, "c": 13.357}, "sites": [["Ti", "4f", "1/3", "2/3", 0.5855], ["Ga", "2c", "1/3", "2/3", 0.25], ["C", "2a", 0, 0, 0]], "relaxed_in": "r²SCAN", "starting_structure": "a calculated one from the Materials Project"}, "values": {"barrier_eV": null}, "ground_state": {"method": "r²SCAN", "program": "dft", "energy_above_hull_meV_per_atom": 0, "magnetic_order": "none"}, "notes_on_the_results": {"notes": ["No barrier is given, since in the learned potential PET-MAD the extra Ti takes a site of Ga and pushes that atom out, which would then move on in its place.", "The interstitial can rest in several forms. Form A is at (0.19, 0.59, 0.25), with 5 Ga at 2.56 to 2.89 Å, 1 more Ga at 3.50 Å and 6 C at 3.76 to 4.04 Å (2 atoms of Ga have moved up to 2.2 Å). Form B, which is 0.01 eV higher, is at (0.25, 0.12, 0.25), with 4 Ga at 2.53 to 2.71 Å and 2 C at 3.47 Å (2 atoms of Ga have moved up to 1.1 Å).", "Energies are counted from the interstitial's lowest form. The interstitial's lowest hops are one from form B to form B, of 1.94 Å along a, with its saddle at 0.19 eV (0.36 in the smaller cell); one from form A to form B, of 1.24 Å along ⟨2 −1 0⟩, at 0.19 eV (0.35 in the smaller cell); one from form A to form B, of 2.51 Å along ⟨1 −1 0⟩, at 0.21 eV; one from form B to form B, in which 2 atoms move together, by 5.33 and 3.07 Å, at 5.30 eV; one from form A to form B, in which 2 atoms move together, by 5.26 and 2.47 Å, at 5.32 eV. Of 40 candidate hops, 26 were followed to a saddle, and 19 of those proved to be several hops in a row.", "As the potential relaxes them, without DFT, the hops that it followed to a saddle cross the crystal in the ab plane at 0.19 eV, which fails a check and may be far off. That figure doesn't count as a value. As the potential relaxes it, a form of the interstitial has equivalent places 0.7 Å apart, which the search counts as one. No saddle was sought for the step between them, so if the path needs that step, the barrier may be higher. Every barrier, place, length and energy here, but the perfect crystal's, comes from structures that the learned potential relaxed and DFT didn't."]}, "run_times": {"this_property": ["The learned potential PET-MAD, relaxations and nudged elastic bands for an interstitial's hops (73 atoms, at least 26 paths, minima and saddles relaxed again with 289 atoms): 2.0 h on 16 vCPUs (Intel Xeon)."]}}